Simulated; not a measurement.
{"formula": "Ba2Pd2Cu", "space_group": "C2/c", "property": "electric field gradients and quadrupole couplings", "method": {"name": "r²SCAN", "program": "our DFT code", "known_error": "In our tests on 74 crystals, 83 quadrupole couplings of various elements lay typically 10% from the measured ones, and within 25% four times in five, though small ones can be far off."}, "notes": ["The gradients are for atoms at rest. Vzz is the tensor's principal value of largest size. A coupling is the size of eQVzz/h, for the isotope's tabulated quadrupole moment Q (Stone, IAEA, INDC(NDS)-0833, 2021).", "The gradient at Pd is what is left of large parts that cancel. In our repeats of gradients over 0.3 × 10²¹ V/m² that passed our other checks, our DFT code's and VASP's sizes differed by over a quarter at 3 of 36 sites of Pd and 12 of 55 of Pt."], "caution": "Some of these results are doubtful; see the notes after them.", "structure": {"cell": {"a": 10.014, "b": 6.063, "c": 8.613, "beta": 103}, "sites": [["Ba", "8f", 0.1529, 0.1312, 0.1551], ["Pd", "8f", 0.1215, 0.3762, 0.5045], ["Cu", "4e", 0, 0.6134, 0.25]], "relaxed_in": "r²SCAN", "starting_structure": "a calculated one from the Alexandria database"}, "values": {"sites": {"Ba": {"Vzz_1e21_V_per_m2": 10.4, "asymmetry": 0.6, "isotope": "137Ba", "quadrupole_coupling_size_MHz": 59.3, "highest_NQR_line_MHz": 31.4}, "Pd": {"Vzz_1e21_V_per_m2": 13.2, "asymmetry": 0.77, "isotope": "105Pd", "quadrupole_coupling_size_MHz": 211, "highest_NQR_line_MHz": 57.9}, "Cu": {"Vzz_1e21_V_per_m2": -5.46, "asymmetry": 0.02, "Vzz_axis": "along c", "isotope": "63Cu", "quadrupole_coupling_size_MHz": 29.1, "highest_NQR_line_MHz": 14.5}}}, "ground_state": {"method": "r²SCAN", "program": "our DFT code", "energy_above_hull_meV_per_atom": 55, "magnetic_order": "none"}, "notes_on_the_results": {"notes": ["By Löwdin's projections, Cu's d orbitals hold 9.79 electrons, and dxy + dx²−y² − (dxz + dyz)/2 − dz² is +0.01, with z along the axis of Vzz. These counts move charge from anions to cations, so they compare only between sites with like neighbours, and to about 0.03 electron. A positive imbalance makes Vzz more positive, but uneven p orbitals, which aren't counted, often outweigh it.", "At Ba and Pd, a coarser mesh of k-points may change the gradient by up to a quarter, or by 0.04 × 10²¹ V/m² where it is small."]}, "run_times": {"this_property": ["Our DFT code, r²SCAN single point with electric field gradients, 2 runs (10 atoms): 45 s (726 k-points) and 74 s (1,568 k-points) on 16 vCPUs (Intel Xeon).", "Our DFT code, r²SCAN single point (10 atoms, 384 k-points): 32 s on 16 vCPUs (Intel Xeon).", "Together these used 40 vCPU-minutes."]}}